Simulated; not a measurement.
{"formula": "LaBi2", "space_group": "Cmmm", "property": "Bader charges", "method": {"name": "r²SCAN+rVV10, with Bader's analysis of the density", "program": "our DFT code", "known_error": "In our tests on over 100 crystals, our DFT code's and VASP's mean charges of an element differed by 0.01 e in the median, and by about 0.3 e at most, in perchlorates, where our DFT code's match a calculation with all the electrons."}, "notes": ["Sites are numbered by element in the order of the structure's list, and are given only where an element's atoms differ by 0.05 e or more.", "A Bader charge is not an oxidation state: in a salt it's usually smaller, and in an alloy it also counts how the atoms share the space.", "Our own script averages the atoms' charges, and gives any maximum of the density on a bond between two like atoms of a non-metal or metalloid to those atoms.", "Electrons between the atoms, as in an electride, count as an atom's unless the density has a maximum there.", "The values leave out spin–orbit coupling."], "values": {"mean_charges_e": {"La": 1.43, "Bi": -0.71}, "charges_of_unlike_sites_e": {"Bi1": -0.6, "Bi2": -0.6, "Bi3": -0.83}, "mean_basin_volumes_Å3": {"La": 24.5, "Bi": 35.5}}, "structure": {"cell": {"a": 4.702, "b": 17.206, "c": 4.726}, "sites": [["La", "4i", 0, 0.3576, 0], ["Bi", "2a", 0, 0, 0], ["Bi", "2c", 0.5, 0, 0.5], ["Bi", "4j", 0, 0.183, 0.5]], "relaxed_in": "r²SCAN+rVV10", "starting_structure": "a calculated one from the Alexandria database"}, "ground_state": {"method": "r²SCAN+rVV10", "program": "our DFT code", "energy_above_hull_meV_per_atom": 23, "magnetic_order": "none"}, "notes_on_the_results": {"notes": ["The remaining notes are on the crystal's structure and ground state.", "The crystal lies 23 meV per atom above another structure of this formula, one from our own calculations in space group C2/m."]}, "run_times": {"this_property": ["Our DFT code, r²SCAN+rVV10 single point with Bader charges (6 atoms, 448 k-points): 30 s on 16 vCPUs (AMD EPYC)."]}}